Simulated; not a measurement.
{"formula": "Ca2Rh3IrGe4", "space_group": "P-4m2", "property": "optical response and colour of a metal", "method": {"name": "r²SCAN", "program": "dft", "known_error": "In our tests on 21 metals, its reflectance near 633 nm missed the measured one by 4 percentage points in the median, but by 19 to 28 in copper, TiN and AuAl₂, and in an earlier test by 38 in VN."}, "notes": ["The spectrum is that of independent particles, without local fields or spin–orbit coupling. The free electrons' damping isn't calculated, but taken as 0.1 eV. The transitions between bands are smeared by 0.1 eV, and their lifetimes, which would smooth peaks and dips, are left out.", "A reflectance is a flat surface's at normal incidence, and the colour is that of its mirror reflection in daylight. They and ε are means over polarisations. The film is free-standing and has that mean ε, and the sunlight is AM1.5G. The sphere is far smaller than the wavelength, and a value for a range is a mean over photon energy. The dip is the lowest clear local minimum from 390 to 750 nm, and its place is only rough.", "The lowest plasmon is taken as the first energy at which ε₁ rises through zero with an ε₂ under 2, or under 5 if that zero is sharp. The strongest peak of energy loss can lie far higher. Over 8 eV ε₁ often grazes zero, so the plasmon can be many eV wide, and another zero could have counted. Its energy hasn't been tested against measurement."], "values": {"unscreened_plasma_energy_of_free_electrons_eV": 4.17, "least_unscreened_plasma_energy_over_polarisations_eV": 3.67, "polarisation_of_plasmon_and_onset": "along c", "lowest_plasmon_eV": 14.76, "interband_onset_eV": null, "reflectance_percent": {"450 nm": 40, "550 nm": 46, "633 nm": 48, "650 nm": 49}, "permittivity_at_633_nm": {"ε1": 1.5, "ε2": 16}, "dip_in_reflectance": {"wavelength_nm": 440, "reflectance_percent": 39}, "interband_ε2": {"0.5 eV": 19, "0.75 eV": 28, "1 eV": 20, "1.25 eV": 18, "1.5 eV": 17, "2 eV": 16, "3 eV": 11, "5 eV": 6.5}, "colour_CIELAB": {"L*": 73, "a*": 2, "b*": 6, "C*": 7}, "sunlight_absorbed_by_an_opaque_piece_percent": 48, "daylight_through_a_10_nm_film_percent": 32, "width_of_hyperbolic_range_eV": 0.0, "absorption_of_a_small_sphere_in_water_um2_per_um3": {"400 to 700 nm": 18, "700 to 1350 nm": 6.6}, "mean_interband_ε2_from_800_to_2500_nm": 21}, "structure": {"cell": {"a": 4.146, "c": 10.407}, "sites": [["Ca", "2g", 0, 0.5, 0.2507], ["Rh", "1a", 0, 0, 0], ["Rh", "1b", 0.5, 0.5, 0], ["Rh", "1c", 0.5, 0.5, 0.5], ["Ir", "1d", 0, 0, 0.5], ["Ge", "2g", 0, 0.5, 0.6242], ["Ge", "2g", 0, 0.5, 0.877]], "relaxed_in": "r²SCAN", "starting_structure": "a guess, made by putting other elements into another crystal's structure, and relaxing or resizing it with learned potentials"}, "ground_state": {"method": "r²SCAN", "program": "dft", "energy_above_hull_meV_per_atom": 0, "magnetic_order": "none"}, "notes_on_the_results": {"notes": ["The free electrons' plasma energy is 4.17 eV (3.7 across c and 5.0 along c). The plasmon is given for light polarised along c, where the crystal conducts best. That polarisation's ε₁ first rises through zero at 2.04 eV, but with an ε₂ of 7.7 that is too damped to count as a plasmon. The lowest zero that is sharp, or has little loss, is the plasmon at 14.76 eV.", "Up to 8 eV, the mean ε₂ of the transitions between bands has a local peak of 28 at 0.8 eV. For light polarised along c, the ε₂ of the transitions between bands is already over 1 at 0.3 eV, the lowest energy that is looked at, so no onset is given. A clear window, in which it stays under 1 just above the plasmon, is looked for only where the plasmon lies under 5 eV.", "At 633 nm, by axis, ε is 2.8 + 21i across c and −0.99 + 7.6i along c. Depending on the polarisation, it reflects 52% across c and 41% along c, a contrast of 12 points by the unrounded values.", "The absorption of a small sphere of it in water has no strong, clear peak between 0.5 and 5 eV, but rises to 62 μm² per μm³ by 5 eV. The sphere's plasmon needs ε₁ near −3.5 and a small ε₂.", "From 6.18 eV to 8 eV, the highest that is looked at, ε₁ is negative for one polarisation and positive for another, and that is the widest of several such stretches. But to count as hyperbolic it has to be larger in size than ε₂ in both, and no such range is 0.05 eV wide. Within that stretch it comes nearest at 6.56 eV, where ε is 1.4 + 4.6i across c and −0.96 + 6.2i along c."]}, "run_times": {"this_property": ["r²SCAN single point with independent-particle optics (10 atoms, 384 k-points, 192-point k-mesh for the optics, 157 bands, k·p interpolation between the k-points): 1.8 min on 4 vCPUs (AMD EPYC)."]}}